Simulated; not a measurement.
{"molecule": "GeMe3(OH)", "what": "How hydroxytrimethylgermane ionises, takes up an electron and breaks into ions, in the gas", "formula": "C3H10GeO", "ligands": {"Me": "methyl", "OH": "hydroxo"}, "about": "Each species is calculated as one molecule in vacuum, in its lowest form found. Molecules are chosen to fill series, and some have never been made.", "series": ["The ions of MMe3(OH), in the gas", "The ions of Ge(OH)X3, in the gas", "The ions of GeMe3X, in the gas", "The ions of GeMeₙ(OH), in the gas", "The ions of GeMe₄₋ₙ(OH)ₙ, in the gas", "Ions by the loss of Me from MMe3(OH), in the gas", "Ions by the loss of X from Ge(OH)X3, in the gas", "Ions by the loss of Me from GeMe3X, in the gas", "Ions by the loss of Me from GeMeₙ(OH), in the gas", "Ions by the loss of Me from GeMe₄₋ₙ(OH)ₙ, in the gas", "Ions by the loss of OH from MMe3(OH), in the gas", "Ions by the loss of OH from Ge(OH)X3, in the gas", "Ions by the loss of X from GeMe3X, in the gas", "Ions by the loss of OH from GeMeₙ(OH), in the gas", "Ions by the loss of OH from GeMe₄₋ₙ(OH)ₙ, in the gas"], "method": {"program": "PySCF 2.15.1, with density fitting. Our own code converges most of its orbitals, by direct minimisation, moves the atoms, and does some of its sums in a faster order.", "structures": "Relaxed in ωB97X-D3(BJ) and def2-TZVP (def2-SVP on C and H past 12 atoms), with core potentials beyond Kr, and with diffuse s and p functions for an anion. Differences of its forces gave the harmonic vibrations. Hirshfeld's charges and spins rest on spherical, spin-restricted Hartree–Fock atoms in their ground configurations, with fractional fillings.", "search": "A neutral's shapes, conformers and spins were searched with the learned potential OrbMol-v2, and then with DFT. Each ion was relaxed in its likely spins, first in def2-SVP, from the neutral's structure, from forms that the potential proposed and, with up to 8 atoms, from stretched and bent ones. It's the lowest form that any start reached, even if its bonds changed. Other isomers weren't searched for, and may lie lower.", "energies": "Differences of single points on those structures, with all electrons and scalar relativity (X2C), in x2c-TZVPPall with diffuse s, p and d functions (on H, x2c-TZVPall with a diffuse s). Each electronic state is the lowest found in ωB97X-D3(BJ), and the other methods start from it. Open shells are unrestricted, and so is a singlet where that was found to lower it. The main method is ωB97M-V, whose VV10 term is added after convergence, and B2GP-PLYP is a double hybrid. Each species has the spin that is lowest in ωB97M-V, unless all three other functionals put another lower. PBE0, and r²SCAN more so, tend to spread a hole or an extra electron too widely, which makes such ions too stable. An anion counts only if it holds its electron, in ωB97M-V and at its own structure, since the energy of one that doesn't depends on the basis.", "CCSD(T)": "On BHandHLYP's determinant of the same state, in x2c-QZVPPall with diffuse s to f functions (on H, x2c-TZVPPall with diffuse s and p). The empty orbitals are cut to the natural ones with fillings over about 10⁻⁴, and MP2 adds the rest. The valence is correlated, with the outer core of groups 1 to 12 and the filled d shell of groups 13 and 14. It isn't extrapolated to a complete basis.", "shared_terms": "Every method's value includes the same spin–orbit shift, from two-component X2C with Boettger's screening, in a split-valence basis, with 30% exact and 70% non-collinear Slater exchange, whose spin part is scaled where a transition metal's spin would otherwise change. In tests that scaling itself lowered a state by up to 0.14 eV (2% of an ionisation energy), and which states had it isn't recorded. The shift can also miss much of a degenerate level's lowering, which matters most in small radicals of heavy metals. Adiabatic values and thresholds are for 0 K, with the same unscaled zero-point energies. Vertical ones have none. An affinity is positive where the anion lies below the neutral.", "neutrals_whose_search_was_refined_in_PBE0-D3(BJ)_in_dft": ["GeMe3(OH)", "GeMe2(OH)", "CH3", "GeMe3", "OH"]}, "checks_against_measurements": ["On 58 measured vertical ionisation energies of main-group molecules (all closed-shell, and mostly halides, hydrides and organics), ωB97M-V is off by a mean of 0.14 eV (1.3%), which passes the limit of 3% that was set beforehand, as do its trends. It had no case like this one, so this counts as unchecked.", "On 34 measured adiabatic ionisation energies of main-group molecules (mostly small hydrides, halides and alkyls, and none of Ga, In, Sn or Zn), ωB97M-V is off by a mean of 0.16 eV (1.6%), which passes the limit of 3% that was set beforehand, as do its trends. It had no case like this one, so this counts as unchecked.", "On 16 measured thresholds of dissociative ionisation (of halomethanes, three hydrides and three carbonyls), ωB97M-V is off by a mean of 0.25 eV (2.1%), which passes the limit of 3% that was set beforehand, as do its trends. It had no case like this one, so this counts as unchecked.", "Vertical affinities and the other thresholds have no check of their own."], "check_of_the_search": "120 of these molecules, of up to 25 atoms, were drawn at random and calculated again from other starts, with twice the search. Of 63 main-group ones, 59 kept their ionisation energies and adiabatic affinity within 0.05 eV (about 0.5% of an ionisation energy), and in 1 a value changed by over 0.2 eV or only one search found the ion. Of 57 with a transition metal, 54 kept their ionisation energies and adiabatic affinity within 0.05 eV (about 0.5% of an ionisation energy), and in none a value changed by over 0.2 eV or only one search found the ion.", "check_in_a_second_code": "Psi4 1.11 repeated ωB97M-V's single points for 56 small molecules drawn at random, from its own first guess and with no search for the electronic state. Of 99 adiabatic ionisation energies and affinities, 88 agree within 0.02 eV (about 0.2% of an ionisation energy, or 1% of an affinity), and 9 differ by over 0.1 eV. In 8 of those Psi4's total energies are the higher, as they would be if it stopped in a higher state. The median difference is 0.3 meV. ", "ionisation": {"vertical_ionisation_energy": {"eV": {"ωB97M-V": 9.93, "PBE0-D3(BJ)": 9.64, "r²SCAN-D4": 9.43, "B2GP-PLYP-D3(BJ)": 10.06, "CCSD(T)": 10.08}, "agreement": "They agree on its sign, and span 0.65 eV (7% of ωB97M-V's).", "of_which_eV": {"spin–orbit": 0.0}}, "adiabatic_ionisation_energy": {"eV": {"ωB97M-V": 9.15, "PBE0-D3(BJ)": 9.01, "r²SCAN-D4": 8.87, "B2GP-PLYP-D3(BJ)": 9.13, "CCSD(T)": 9.26}, "agreement": "They agree on its sign, and span 0.39 eV (4% of ωB97M-V's).", "of_which_eV": {"zero-point": -0.05, "spin–orbit": 0.0}}, "the_ion's_relaxation_from_the_neutral's_structure_in_ωB97M-V_eV": -0.73, "the_orbital_that_is_emptied_in_ωB97M-V": {"percent_on": {"C 2p": 46, "O 2p": 37, "Ge 4p": 6, "H 1s": 4}, "rms_radius_Å": 1.9, "without_that_electron_it_is_a": "doublet"}}, "attachment": {"notes": ["At the neutral's structure, GeMe3(OH)⁻ isn't bound in these calculations, so no vertical affinity is given.", "No form of GeMe3(OH)⁻ was found that holds its electron and lies less than 1 eV above GeMe3(OH), in ωB97X-D3(BJ) and without zero-point energy."]}, "breaking": {"a_threshold_is": "The least energy that an electron has to bring, for two parts at rest in their lowest forms. An ion can appear later than that, since no barrier or rate of breaking is calculated, and attachment happens only at the molecule's resonances, which aren't calculated either. A negative threshold means that the step gives out energy. To break a bond into neutrals or an ion pair, an electron usually has to excite the molecule first, which can take several eV more than the energy given. Only the breaks that are listed were calculated, and another, such as one within a ligand or the loss of H2 or HX, may need less.", "breaks": [{"parts": [{"species": "GeMe2(OH)", "name": "hydroxodimethylgermanium", "spins": {"GeMe2(OH)": "doublet"}, "notes": ["Its ions weren't calculated here."]}, {"species": "CH3", "name": "methyl radical", "spins": {"CH3": "doublet", "CH3⁺": "singlet", "CH3⁻": "singlet"}, "in_ωB97M-V_eV": {"adiabatic ionisation energy": 9.74, "adiabatic electron affinity": 0.05}}], "thresholds": [{"bond dissociation energy at 0 K": "GeMe3(OH) → GeMe2(OH) + CH3", "eV": {"ωB97M-V": 3.4, "PBE0-D3(BJ)": 3.3, "r²SCAN-D4": 3.12, "B2GP-PLYP-D3(BJ)": 3.36, "CCSD(T)": 3.46}, "agreement": "They agree on its sign, and span 0.34 eV (10% of ωB97M-V's).", "of_which_eV": {"zero-point": -0.2, "spin–orbit": 0.0}}, {"dissociative ionisation": "e⁻ + GeMe3(OH) → GeMe2(OH) + CH3⁺ + 2 e⁻", "eV": {"ωB97M-V": 13.13, "PBE0-D3(BJ)": 13.3, "r²SCAN-D4": 13.27, "B2GP-PLYP-D3(BJ)": 13.14, "CCSD(T)": 13.27}, "agreement": "They agree on its sign, and span 0.17 eV (1% of ωB97M-V's).", "of_which_eV": {"zero-point": -0.16, "spin–orbit": 0.0}, "dissociation_energy_of_GeMe3(OH)⁺_into_these_in_ωB97M-V_eV": 3.98}, {"dissociative attachment": "e⁻ + GeMe3(OH) → GeMe2(OH) + CH3⁻", "eV": {"ωB97M-V": 3.35, "PBE0-D3(BJ)": 3.38, "r²SCAN-D4": 3.25, "B2GP-PLYP-D3(BJ)": 3.41, "CCSD(T)": 3.41}, "agreement": "They agree on its sign, and span 0.16 eV (5% of ωB97M-V's).", "of_which_eV": {"zero-point": -0.23, "spin–orbit": 0.0}}]}, {"parts": [{"species": "GeMe3", "name": "trimethylgermanium", "spins": {"GeMe3": "doublet", "GeMe3⁺": "singlet", "GeMe3⁻": "singlet"}, "in_ωB97M-V_eV": {"adiabatic ionisation energy": 6.23, "adiabatic electron affinity": 1.22}}, {"species": "OH", "name": "hydroxyl radical", "spins": {"OH": "doublet", "OH⁺": "triplet", "OH⁻": "singlet"}, "in_ωB97M-V_eV": {"adiabatic ionisation energy": 12.98, "adiabatic electron affinity": 1.7}}], "thresholds": [{"bond dissociation energy at 0 K": "GeMe3(OH) → GeMe3 + OH", "eV": {"ωB97M-V": 4.54, "PBE0-D3(BJ)": 4.4, "r²SCAN-D4": 4.39, "B2GP-PLYP-D3(BJ)": 4.56, "CCSD(T)": 4.64}, "agreement": "They agree on its sign, and span 0.25 eV (6% of ωB97M-V's).", "of_which_eV": {"zero-point": -0.16, "spin–orbit": 0.0}}, {"dissociative ionisation": "e⁻ + GeMe3(OH) → GeMe3⁺ + OH + 2 e⁻", "eV": {"ωB97M-V": 10.78, "PBE0-D3(BJ)": 10.67, "r²SCAN-D4": 10.76, "B2GP-PLYP-D3(BJ)": 10.82, "CCSD(T)": 10.97}, "agreement": "They agree on its sign, and span 0.30 eV (3% of ωB97M-V's).", "of_which_eV": {"zero-point": -0.16, "spin–orbit": 0.0}, "dissociation_energy_of_GeMe3(OH)⁺_into_these_in_ωB97M-V_eV": 1.62}, {"dissociative ionisation": "e⁻ + GeMe3(OH) → GeMe3 + OH⁺ + 2 e⁻", "eV": {"ωB97M-V": 17.52, "PBE0-D3(BJ)": 17.36, "r²SCAN-D4": 17.39, "B2GP-PLYP-D3(BJ)": 17.49, "CCSD(T)": 17.56}, "agreement": "They agree on its sign, and span 0.20 eV (1% of ωB97M-V's).", "of_which_eV": {"zero-point": -0.2, "spin–orbit": 0.0}, "dissociation_energy_of_GeMe3(OH)⁺_into_these_in_ωB97M-V_eV": 8.37}, {"dissociative attachment": "e⁻ + GeMe3(OH) → GeMe3⁻ + OH", "eV": {"ωB97M-V": 3.33, "PBE0-D3(BJ)": 3.3, "r²SCAN-D4": 3.27, "B2GP-PLYP-D3(BJ)": 3.4, "CCSD(T)": 3.38}, "agreement": "They agree on its sign, and span 0.13 eV (4% of ωB97M-V's).", "of_which_eV": {"zero-point": -0.23, "spin–orbit": 0.0}}, {"dissociative attachment": "e⁻ + GeMe3(OH) → GeMe3 + OH⁻", "eV": {"ωB97M-V": 2.84, "PBE0-D3(BJ)": 2.82, "r²SCAN-D4": 2.78, "B2GP-PLYP-D3(BJ)": 2.83, "CCSD(T)": 2.86}, "agreement": "They agree on its sign, and span 0.08 eV (3% of ωB97M-V's).", "of_which_eV": {"zero-point": -0.16, "spin–orbit": 0.0}}, {"ion pair": "e⁻ + GeMe3(OH) → GeMe3⁺ + OH⁻ + e⁻", "eV": {"ωB97M-V": 9.07, "PBE0-D3(BJ)": 9.09, "r²SCAN-D4": 9.14, "B2GP-PLYP-D3(BJ)": 9.08, "CCSD(T)": 9.19}, "agreement": "They agree on its sign, and span 0.12 eV (1% of ωB97M-V's).", "of_which_eV": {"zero-point": -0.16, "spin–orbit": 0.0}}]}], "notes": ["Some or all of the channels that give an ion of GeMe2(OH) are missing here, and they may need much less than those given."]}, "structures": [{"species": "GeMe3(OH)", "spin": "singlet", "in_ωB97X-D3(BJ)": {"parts": [{"part": "Ge", "count": 1, "Hirshfeld_charge_e": 0.46}, {"part": "Me", "count": 1, "distances_Å": {"Ge–C": 1.938}, "Hirshfeld_charge_e": -0.07}, {"part": "Me", "count": 2, "distances_Å": {"Ge–C": 1.948}, "Hirshfeld_charge_e": -0.09}, {"part": "OH", "count": 1, "distances_Å": {"Ge–O": 1.798}, "Hirshfeld_charge_e": -0.21}], "angles_degrees": {"C–Ge–C": [111, 112], "C–Ge–O": [104, 109]}, "zero_point_energy_eV": 3.367, "atoms_Å": "Ge 0.000 0.000 0.000; C 0.267 0.062 1.919; H -0.626 -0.314 2.438; H 1.125 -0.565 2.203; H 0.460 1.093 2.253; C 1.582 0.566 -0.987; H 1.811 1.622 -0.777; H 1.425 0.459 -2.071; H 2.451 -0.044 -0.699; C -1.561 1.021 -0.564; H -2.460 0.667 -0.038; H -1.424 2.091 -0.341; H -1.726 0.916 -1.647; O -0.297 -1.743 -0.328; H -0.447 -1.927 -1.261"}}, {"species": "GeMe3(OH)⁺", "spin": "doublet", "⟨S²⟩_in_ωB97M-V": 0.75, "starts_relaxed": {"by the learned potential": 24, "by DFT": 2}, "in_ωB97X-D3(BJ)": {"parts": [{"part": "Ge", "count": 1, "Hirshfeld_charge_e": 0.6, "Hirshfeld_spin": 0.14}, {"part": "Me", "count": 2, "distances_Å": {"Ge–C": 1.913}, "Hirshfeld_charge_e": 0.09, "Hirshfeld_spin": 0.05}, {"part": "Me", "count": 1, "distances_Å": {"Ge–C": 2.297}, "Hirshfeld_charge_e": 0.3, "Hirshfeld_spin": 0.67}, {"part": "OH", "count": 1, "distances_Å": {"Ge–O": 1.738}, "Hirshfeld_charge_e": -0.07, "Hirshfeld_spin": 0.09}], "angles_degrees": {"C–Ge–C": [99, 101, 127], "C–Ge–O": [96, 110, 117]}, "zero_point_energy_eV": 3.315, "atoms_Å": "Ge 0.000 0.000 0.000; C -0.055 0.225 1.899; H -0.980 -0.213 2.298; H 0.807 -0.320 2.318; H 0.021 1.285 2.174; C 1.309 0.722 -1.201; H 1.468 1.791 -0.997; H 1.004 0.583 -2.248; H 2.256 0.184 -1.028; C -1.833 1.265 -0.564; H -2.590 0.734 0.024; H -1.466 2.226 -0.184; H -1.838 1.114 -1.649; O -0.692 -1.535 -0.430; H -0.538 -1.870 -1.324"}}], "run_times": ["ωB97X-D3(BJ) relaxations of a neutral species, with its vibrations, and its single points in four functionals and with spin–orbit coupling, and its ions at that structure, its Hartree–Fock orbitals and its dipole in small fields, in PySCF, 4 runs (2 to 15 atoms): 21 to 660 s each on 4 vCPUs (AMD EPYC).", "CCSD(T) in a quadruple-zeta basis, in PySCF, 10 runs (11 to 15 atoms): 97 to 1,345 s each on 16 vCPUs (AMD EPYC).", "search over the ions' shapes, conformers and spins, with the learned potential OrbMol-v2, 3 runs (4 to 15 atoms): 24 to 72 s each on 4 vCPUs (AMD EPYC).", "ωB97X-D3(BJ) relaxations of a cation, with its vibrations, and its single points in four functionals and with spin–orbit coupling, in PySCF, 4 runs (2 to 15 atoms): 16 to 853 s each on 4 vCPUs (AMD EPYC).", "ωB97X-D3(BJ) relaxations of an anion, in PySCF (15 atoms): 384 s on 4 vCPUs (AMD EPYC).", "ωB97X-D3(BJ) relaxations of a neutral species, with its vibrations, and its single points in four functionals and with spin–orbit coupling, in PySCF (11 atoms): 708 s on 4 vCPUs (AMD EPYC).", "CCSD(T) in a quadruple-zeta basis, in PySCF, 6 runs (2 to 4 atoms): 8 to 14 s each on 4 vCPUs (AMD EPYC).", "ωB97X-D3(BJ) relaxations of an anion, with its vibrations, and its single points in four functionals and with spin–orbit coupling, in PySCF, 3 runs (2 to 13 atoms): 16 to 331 s each on 4 vCPUs (AMD EPYC)."]}